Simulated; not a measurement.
{"formula": "Zr2Ru5AlSi2", "space_group": "P4/mbm", "property": "optical response and colour of a metal", "method": {"name": "r²SCAN", "program": "dft", "known_error": "In our tests on 21 metals, its reflectance near 633 nm missed the measured one by 4 percentage points in the median, but by 19 to 28 in copper, TiN and AuAl₂, and in an earlier test by 38 in VN."}, "notes": ["The spectrum is that of independent particles, without local fields or spin–orbit coupling. The free electrons' damping isn't calculated, but taken as 0.1 eV. The transitions between bands are smeared by 0.1 eV, and their lifetimes, which would smooth peaks and dips, are left out.", "A reflectance is a flat surface's at normal incidence, and the colour is that of its mirror reflection in daylight. They and ε are means over polarisations. The film is free-standing and has that mean ε, and the sunlight is AM1.5G. The sphere is far smaller than the wavelength, and a value for a range is a mean over photon energy.", "The lowest plasmon is taken as the first energy at which ε₁ rises through zero with an ε₂ under 2, or under 5 if that zero is sharp. The strongest peak of energy loss can lie far higher. Over 8 eV ε₁ often grazes zero, so the plasmon can be many eV wide, and another zero could have counted. Its energy hasn't been tested against measurement."], "values": {"unscreened_plasma_energy_of_free_electrons_eV": 2.48, "least_unscreened_plasma_energy_over_polarisations_eV": 1.52, "polarisation_of_plasmon_and_onset": "along c", "lowest_plasmon_eV": 20.91, "interband_onset_eV": null, "reflectance_percent": {"450 nm": 51, "550 nm": 49, "633 nm": 53, "650 nm": 52}, "permittivity_at_633_nm": {"ε1": 13, "ε2": 24}, "interband_ε2": {"0.5 eV": 22, "0.75 eV": 9.5, "1 eV": 9.5, "1.25 eV": 15, "1.5 eV": 23, "2 eV": 24, "3 eV": 21, "5 eV": 11}, "colour_CIELAB": {"L*": 76, "a*": 3, "b*": 0, "C*": 3}, "sunlight_absorbed_by_an_opaque_piece_percent": 50, "daylight_through_a_10_nm_film_percent": 20, "width_of_hyperbolic_range_eV": 0.0, "absorption_of_a_small_sphere_in_water_um2_per_um3": {"400 to 700 nm": 9.1, "700 to 1350 nm": 2.9}, "mean_interband_ε2_from_800_to_2500_nm": 14}, "structure": {"cell": {"a": 9.699, "c": 3.183}, "sites": [["Zr", "4g", 0.1739, 0.6739, 0], ["Ru", "2c", 0, 0.5, 0.5], ["Ru", "8j", 0.0666, 0.2072, 0.5], ["Al", "2a", 0, 0, 0], ["Si", "4g", 0.3721, 0.8721, 0]], "relaxed_in": "r²SCAN", "starting_structure": "a calculated one from the Alexandria database"}, "ground_state": {"method": "r²SCAN", "program": "dft", "energy_above_hull_meV_per_atom": 0, "magnetic_order": "none"}, "notes_on_the_results": {"notes": ["The free electrons' plasma energy is 2.48 eV (1.5 across c and 3.7 along c). The plasmon is given for light polarised along c, where the crystal conducts best. That polarisation's ε₁ first rises through zero at 0.80 eV, but with an ε₂ of 5.5 that is too damped to count as a plasmon. The lowest zero that is sharp, or has little loss, is the plasmon at 20.91 eV.", "Up to 8 eV, the mean ε₂ of the transitions between bands has a local peak of 24 at 1.9 eV. For light polarised along c, the ε₂ of the transitions between bands is already over 1 at 0.3 eV, the lowest energy that is looked at, so no onset is given. A clear window, in which it stays under 1 just above the plasmon, is looked for only where the plasmon lies under 5 eV.", "At 633 nm, depending on the polarisation, it reflects 54% across c and 49% along c, a contrast of 6 points by the unrounded values.", "Between 0.5 and 5 eV, a small sphere of it in water absorbs with its most prominent peak at 0.77 eV, where its cross-section for each volume is 6.8 μm² per μm³ and ε is −3.3 + 5.8i for the polarisation that absorbs most. By 5 eV that cross-section has risen further, to 48. The sphere's plasmon needs ε₁ near −3.5 and a small ε₂.", "From 7.00 eV to 7.66 eV, ε₁ is negative for one polarisation and positive for another, and that is the widest of several such stretches. But to count as hyperbolic it has to be larger in size than ε₂ in both, and no such range is 0.05 eV wide. Within that stretch it comes nearest at 7.40 eV, where ε is 0.50 + 6.9i across c and −1.9 + 5.5i along c."]}, "run_times": {"this_property": ["r²SCAN single point with independent-particle optics (20 atoms, 224 k-points, 112-point k-mesh for the optics, 277 bands, k·p interpolation between the k-points): 3.8 min on 4 vCPUs (AMD EPYC)."]}}